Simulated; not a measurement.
{"formula": "LaBS3", "space_group": "Pna2_1", "property": "second-order optical susceptibility", "method": {"name": "r²SCAN perturbation theory to third order, for the electrons at low frequency with the ions held", "program": "The DFT code, with our own scripts for the figures over directions", "known_error": "In our tests on 17 crystals with gaps over 1.5 eV in r²SCAN, a main entry was typically 15% from the one measured with infrared light and at worst 3 times it, in NaNO₂, and small entries were far rougher."}, "notes": ["The response has local fields but no excitons, and keeps r²SCAN's own gap, which is about 2.8 eV on its k-mesh, though a mesh can miss the band edges.", "d is half of χ⁽²⁾, in Voigt's notation with x, y and z along a, b and c. Symmetry, and Kleinman's at low frequency, gives the entries that aren't listed, and all change sign in the inverted crystal.", "A powder's d is Kurtz and Perry's root mean square over orientations, which ignores phase matching. The largest d is a size, without its sign.", "Miller's ratio is the powder's d over the cube of the mean linear susceptibility.", "The remaining notes are on the crystal's structure and ground state.", "The gap in r²SCAN is typically 20 to 30% too narrow, by our tests."], "values": {"powder_d_pm_per_V": 12.5, "largest_d_with_pump_and_harmonic_polarised_alike_pm_per_V": 19.3, "light_polarised_for_that_d": "at θ = 59° from z and φ = 90° from x", "d_pm_per_V": {"d32": 18.8, "d33": -14.6, "d31": -3.4}, "refractive_indices_for_light_polarised": {"along a": 2.363, "along b": 2.477, "along c": 2.459}, "miller_ratio_pm_per_V": 0.105}, "structure": {"cell": {"a": 7.805, "b": 6.04, "c": 9.033}, "sites": [["La", "4a", 0.1138, 0.0738, 0], ["B", "4a", 0.1479, 0.5939, 0.1719], ["S", "4a", 0.0052, 0.5896, 0.0149], ["S", "4a", 0.1719, 0.8347, 0.2917], ["S", "4a", 0.2034, 0.8659, 0.7037]], "relaxed_in": "r²SCAN", "starting_structure": "a guess, made by putting other elements into another crystal's structure, and relaxing or resizing it with learned potentials"}, "ground_state": {"method": "r²SCAN", "program": "dft", "energy_above_hull_meV_per_atom": 0, "magnetic_order": "none"}, "run_times": {"this_property": ["r²SCAN DFPT Raman tensors and χ⁽²⁾ with their ground state (20 atoms, 36 k-points, further k-points of its own for the field's response): 2.2 min on 16 vCPUs (AMD EPYC)."]}}